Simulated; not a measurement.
{"formula": "Y6PdSi2", "space_group": "P-62m", "property": "relaxed structure and formation energy", "method": {"name": "r²SCAN", "program": "dft", "known_error": "On alloys and other crystals with few anions or none in our tests, it missed measured formation enthalpies by 0.05 eV per atom and volumes by 1.5% on average. Its competing phases and elements may have used any of our builds. Put on one zero, their energies agreed within 0.13 meV per atom in nine of ten, but about one magnetic run in fifty ended in another state."}, "notes": ["A learned potential took the relaxation's first steps, and DFT finished it. No distortion of lower symmetry was looked for, except any that an order of spins or orbitals brings, so the crystal may be unstable against one.", "The hull is built from a list of measured and predicted phases of these elements, in the same method. Most of those were relaxed by a learned potential and then loosely by DFT, which in a few left the potential's cell as it was.", "In our tests the cohesive energies of 22 transition metals missed by 0.4 eV per atom on average, and a compound carries its elements' errors in proportion.", "The states at the Fermi level are averaged over about 0.1 eV.", "A label such as Y1 counts that element's sites, in the structure's order.", "The formation energy is relative to hcp Y (ferromagnetic in r²SCAN, unlike the real metal; the moments lower that metal by about 40 meV per Y atom), fcc Pd (ferromagnetic in r²SCAN, unlike the real metal; the moments lower that metal by about 10 meV per Pd atom) and diamond Si.", "Our list of phases has no other structure of this formula, so none was compared.", "r²SCAN can give a metal moments that are too large, or that the real one lacks, and can choose the wrong order."], "values": {"formation_energy_eV_per_atom": -0.605, "energy_above_hull_meV_per_atom": 72, "cohesive_energy_eV_per_atom": 4.84, "band_gap_eV": 0.0, "states_at_fermi_level_per_eV_per_atom": 0.72, "unenhanced_sommerfeld_coefficient_mJ_per_K2_per_mol_of_atoms": 1.7, "density_g_per_cm3": 5.02, "volume_Å3_per_atom": 25.56, "magnetic_order": "ferromagnetic", "kind_of_order_is_decided_in_this_method": true, "net_moment_μB_per_formula_unit": 2.98, "dimensions_of_bonding": 3, "is_polar": false, "nearest_neighbours_Å": {"Y–Pd": 2.94, "Y–Si": 2.99}, "neighbours": {"Y1": "4 Si at 3.19 Å, 1 Pd at 3.25 Å and 6 Y (2 at 3.38 and 4 at 3.54 Å)", "Y2": "2 Pd at 2.94 Å, 2 Si at 2.99 Å and 8 Y (2 at 3.38, 4 at 3.54 and 2 at 3.58 Å)", "Pd": "9 Y (6 at 2.94 and 3 at 3.25 Å) [tricapped trigonal prism]", "Si": "9 Y (3 at 2.99 and 6 at 3.19 Å)"}, "lowest_mixture_of_other_formulas": [{"formula": "Y5Si3", "space_group": "P6_3/mcm", "share_of_atoms": 0.593, "formation_energy_eV_per_atom": -0.784, "structure_is_from": "the Materials Project"}, {"formula": "Y3Pd", "space_group": "Pnma", "share_of_atoms": 0.37, "formation_energy_eV_per_atom": -0.481, "structure_is_from": "the Materials Project"}, {"formula": "YPd", "space_group": "Cmcm", "share_of_atoms": 0.037, "formation_energy_eV_per_atom": -0.921, "structure_is_from": "the Materials Project"}], "energy_above_that_mixture_meV_per_atom": 72}, "structure": {"cell": {"a": 7.965, "c": 4.188}, "sites": [["Y", "3f", 0.4083, 0, 0], ["Y", "3g", 0.7408, 0, 0.5], ["Pd", "1a", 0, 0, 0], ["Si", "2d", "1/3", "2/3", 0.5]], "relaxed_in": "r²SCAN", "before_relaxation": {"source": "a calculated one from the Open Quantum Materials Database", "space_group": "P-62m", "cell": {"a": 7.857, "c": 4.246}, "sites": [["Y", "3f", 0.4087, 0, 0], ["Y", "3g", 0.7386, 0, 0.5], ["Pd", "1a", 0, 0, 0], ["Si", "2d", "1/3", "2/3", 0.5]]}}, "run_times": {"relaxation_and_ground_state": ["The learned potential PET-MAD, first guess at the structure, which DFT may not use (9 atoms): 12 s on 4 vCPUs (Intel Xeon).", "r²SCAN single point, 5 runs (9 atoms): from 12 s (250 k-points, light settings) to 34 s (250 k-points, spin-polarised, light settings) on 4 vCPUs (Intel Xeon), summing to 2.1 min.", "r²SCAN single point, 7 runs (spin-polarised): from 19 s (9 atoms, 250 k-points, light settings) to 85 s (18 atoms, 288 k-points) on 16 vCPUs, summing to 5.5 min.", "r²SCAN relaxation, 2 runs (spin-polarised): 24 s (18 atoms, 84 k-points, 4 steps) and 34 s (9 atoms, 225 k-points, 5 steps) on 16 vCPUs.", "r²SCAN single point with band energies (9 atoms, 576 k-points, bands at 120 k-points, spin-polarised): 39 s on 16 vCPUs (Intel Xeon).", "Together these used 2.0 vCPU-hours."]}}